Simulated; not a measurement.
{"formula": "BiInS2", "space_group": "C2/m", "property": "Seebeck coefficient against doping and temperature", "of": {"carriers": "electrons"}, "method": {"name": "Boltzmann equation at a constant relaxation time, on HSE06's bands with spin–orbit coupling, as our own script fitted them to its levels and r²SCAN's", "program": "The DFT code and BoltzTraP2 26.3.1", "known_error": "In our tests on five undoped semimetals at 300 K, it had the wrong sign in two, and missed the measured coefficients by 8 to 79 μV/K, while it gave another, Fe₂VAl, a false gap of about 1 eV. In later tests with the DFT code on ScAs and WSi₂, whose bands overlap by over 1 eV, it had the right signs, and missed their small coefficients by up to 7 μV/K. Our only test on a doped crystal whose bands overlap by over 0.1 eV in r²SCAN was Cu₃SbSe₄, which is really a semiconductor, and there it missed measured coefficients by up to 370 μV/K. Our checks add no k-points between the lines that a note describes, so a value can occasionally be off by several times what they show, above all where many bands cross near an edge, as in a supercell."}, "notes": ["Each mass is that of one parabolic band with as many electrons and the same conductivity or Seebeck coefficient. Those are of the electrons alone, and count the undoped crystal's own among them.", "The values without an axis are for grains of all orientations side by side. In so low a symmetry the axes are the conductivity's principal ones, which are found anew at each doping and temperature.", "While one sign of carrier conducts, the coefficient depends on how the relaxation time changes with energy, and not on its length. The second set of values has scattering in proportion to the density of states, which in doped crystals missed measurements by more, nearly always falling short, and sometimes had the wrong sign. Among undoped semimetals it had the measured sign in CoSi, NbP, NbAs, TaAs and ScAs, but on r²SCAN's bands not in Fe₂VAl.", "Doping only moves the Fermi level in the static crystal's bands, which is crude at 10²¹ per cm³. Phonon drag and polarons are left out, and whether the crystal can be so doped or so heated isn't calculated."], "caution": "Some of these results are doubtful; see the notes after them.", "values": {"net_doping_per_cm3": [1e+18, 1e+19, 1e+20, 1e+21], "seebeck_coefficient_microvolt_per_K": {"300 K": [15, 15, 13, -39], "600 K": [26, 25, 12, -63], "900 K": [23, 21, 4, -75]}, "seebeck_coefficient_with_scattering_by_density_of_states_microvolt_per_K": {"300 K": [-4, -4, 3, -24], "600 K": [1, 2, 13, -5], "900 K": [12, 13, 19, 12]}, "seebeck_coefficient_by_axis_microvolt_per_K": {"best conducting": {"300 K": [37, 37, 49, -21], "600 K": [68, 69, 70, -37], "900 K": [80, 80, 73, -50]}, "second": {"300 K": [-31, -30, -27, -52], "600 K": [-59, -58, -55, -78], "900 K": [-84, -84, -80, -79]}, "third": {"300 K": [-10, -9, -8, -49], "600 K": [-33, -34, -47, -84], "900 K": [-84, -86, -100, -108]}}, "conductivity_over_relaxation_time_1e18_per_ohm_m_s": {"300 K": [30, 29, 26, 61], "600 K": [31, 30, 28, 60], "900 K": [33, 33, 32, 58]}, "conductivity_over_relaxation_time_by_axis_1e18_per_ohm_m_s": {"best conducting": {"300 K": [59, 57, 39, 75], "600 K": [59, 58, 44, 72], "900 K": [65, 64, 54, 69]}, "second": {"300 K": [22, 23, 30, 67], "600 K": [24, 24, 30, 65], "900 K": [25, 26, 31, 65]}, "third": {"300 K": [8.1, 8.2, 8.7, 42], "600 K": [8.3, 8.4, 9.4, 42], "900 K": [9.2, 9.3, 11, 42]}}, "undoped_seebeck_coefficient_microvolt_per_K": {"300 K": 15, "600 K": 26, "900 K": 23}, "undoped_seebeck_coefficient_with_scattering_by_density_of_states_microvolt_per_K": {"300 K": -4, "600 K": 1, "900 K": 12}, "undoped_seebeck_coefficient_by_axis_microvolt_per_K": {"best conducting": {"300 K": 36, "600 K": 68, "900 K": 80}, "second": {"300 K": -31, "600 K": -59, "900 K": -84}, "third": {"300 K": -10, "600 K": -33, "900 K": -84}}, "undoped_conductivity_over_relaxation_time_1e18_per_ohm_m_s": {"300 K": 30, "600 K": 31, "900 K": 33}, "undoped_conductivity_over_relaxation_time_by_axis_1e18_per_ohm_m_s": {"best conducting": {"300 K": 59, "600 K": 60, "900 K": 65}, "second": {"300 K": 22, "600 K": 24, "900 K": 25}, "third": {"300 K": 8.1, "600 K": 8.3, "900 K": 9.2}}, "undoped_carriers_of_each_sign_per_cm3": {"300 K": 9.4e+19, "600 K": 1.1e+20, "900 K": 1.4e+20}, "fermi_level_above_the_conduction_band_bottom_eV": {"300 K": [0.36, 0.37, 0.43, 0.7], "600 K": [0.37, 0.37, 0.43, 0.69], "900 K": [0.37, 0.37, 0.42, 0.68]}, "conductivity_mass_in_electron_masses": {"300 K": [0.24, 0.24, 0.27, 0.46], "600 K": [0.26, 0.26, 0.29, 0.47], "900 K": [0.3, 0.3, 0.33, 0.5]}, "seebeck_mass_in_electron_masses": {"300 K": [0.23, 0.23, 0.25, 1.3], "600 K": [0.27, 0.28, 0.35, 1.1], "900 K": [0.38, 0.39, 0.46, 0.98]}, "highest_power_factor_over_relaxation_time_1e10_W_per_m_K2_s": {"300 K": 10, "600 K": 24, "900 K": 32}, "doping_at_that_power_factor_per_cm3": {"300 K": 7e+20, "600 K": 9e+20, "900 K": 1e+21}, "seebeck_coefficient_at_that_power_factor_microvolt_per_K": {"300 K": -46, "600 K": -66, "900 K": -75}, "overlap_of_these_bands_eV": 0.58}, "structure": {"cell": {"a": 16.721, "b": 3.987, "c": 6.389, "beta": 91.21}, "sites": [["Bi", "4i", 0.2466, 0, 0.6823], ["In", "2a", 0, 0, 0], ["In", "2d", 0, 0.5, 0.5], ["S", "4i", 0.0852, 0, 0.6631], ["S", "4i", 0.4156, 0, 0.828]], "relaxed_in": "r²SCAN+rVV10", "starting_structure": "a calculated one from the Alexandria database"}, "ground_state": {"method": "r²SCAN+rVV10", "program": "dft", "energy_above_hull_meV_per_atom": 32, "magnetic_order": "none"}, "notes_on_the_results": {"notes": ["The bands are r²SCAN's, corrected by a fit to HSE06's own levels at 64 k-points. Near the edges the fit misses a point that is left out of it by about 12 meV, on average.", "The bands have an overlap of 0.58 eV, against an overlap of 0.52 eV in r²SCAN with spin–orbit coupling. A narrow gap or an overlap can change much with the method, and these results with it. HSE06 was made self-consistent on a thin k-mesh, which can widen a narrow gap by about 0.05 eV.", "Within 0.3 eV of their bottom, the conduction bands have minima at the zone-boundary point k = (1, 0, 0) (one valley). Here k is in the reciprocal axes of the conventional cell. Valleys with a barrier of under 15 meV between them count as one. Where two bands cross, the interpolation can make the crossing look like a valley.", "The sums count the calculated bands' states within 1.2 eV of the band edges, with BoltzTraP2's limit on the Fermi function's argument (fd._FD_XMAX) set to 60. For the second set, our script finds the mean squared velocity at each energy in bins of 0.005 meV, on up to eight randomly shifted k-meshes.", "BoltzTraP2 interpolated the bands from 1,474 k-points that symmetry leaves distinct, and misses further points near the edges by about 1 meV. The crystal's lattice planes lie up to 8.4 Å apart, so each k-point near a band edge was put on a line of 16 across the zone, at right angles to those planes. As a check, the sums were repeated with lines of half as many, and with a Fourier series that is smoother from one line to the next, and on a coarser mesh of the interpolated bands, each time with other random shifts. That changes the given tables of Seebeck coefficients and conductivities by 3% or less, with a coefficient's size taken as at least 86 μV/K and at most 500.", "If the real crystal has a gap, even HSE06 may leave it too narrow or closed, since the structure was relaxed without one, which can move the bonds that set it.", "The undoped crystal's own electrons and holes change the coefficient by 10 μV/K or more up to 10²⁰ per cm³ at 300 K, up to 10²⁰ at 600 K and up to 10²⁰ at 900 K, and the second set's often at heavier doping and lower temperature too. Those values, of which some even have their sign reversed, hang on the overlap, and on giving electrons and holes the same relaxation time.", "The undoped values hang on the overlap, and the coefficient above all on the assumption that electrons and holes have the same relaxation time. At 300 K the two sets disagree even in its sign, so the bands alone don't settle it.", "The highest power factor is sought among the dopings of 10¹⁷ to 10²¹ per cm³ that give the coefficient the carriers' own sign, and leave the Fermi level within 0.5 eV of the overlap. At 900 K it is still rising at one of those limits. At 300, 600 and 900 K its coefficient is under 100 μV/K in size, so the carriers' own conduction of heat would leave a poor thermoelectric.", "The remaining notes are on the crystal's structure and ground state.", "Spin–orbit coupling takes the ground state's density of states at the Fermi level from 0.03 to 0.06 per eV per atom."]}, "run_times": {"this_property": ["r²SCAN single point (8 atoms, 48 k-points): 7 s on 4 vCPUs (AMD EPYC).", "r²SCAN single point (8 atoms, 450 k-points): 12 s on 16 vCPUs (AMD EPYC).", "r²SCAN single point with band energies (8 atoms, 240 k-points, bands at 264 k-points): 15 s on 16 vCPUs (AMD EPYC).", "r²SCAN single point with band energies (8 atoms, 240 k-points, bands at 20 k-points): 17 s on 4 vCPUs (AMD EPYC).", "r²SCAN+SOC single point with band energies, 14 runs (8 atoms, 288 k-points): from 15 s (bands at 19 k-points) to 2.4 min (bands at 168 k-points) on 16 vCPUs, summing to 12 min.", "Gaussian-process model of a hybrid's correction to the bands, 4 runs: 1 s each on 4 vCPUs (AMD EPYC), summing to 4 s.", "HSE06+SOC single point with band energies, 3 runs (8 atoms, 25 k-points, light settings): from 8.2 min to 9.6 min (both of those: bands at 17 k-points) on 16 vCPUs (AMD EPYC), summing to 27 min.", "BoltzTraP2, band interpolation and Boltzmann transport, 2 runs (8 atoms, 4 bands, 1,474 irreducible k-points): 69 to 85 s each on 16 vCPUs (AMD EPYC).", "BoltzTraP2, band interpolation and Boltzmann transport, 2 runs (8 atoms, 4 bands): 40 s (1,474 irreducible k-points) and 68 s (1,254 irreducible k-points) on 4 vCPUs (AMD EPYC).", "BoltzTraP2, band interpolation and search for valleys (8 atoms, 4 bands, 642 irreducible k-points): 20 s on 4 vCPUs (AMD EPYC).", "Together these used 12 vCPU-hours."]}}